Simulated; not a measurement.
{"subject": "Diffusion of one Ta adatom at an A step (with a square microfacet) of Co(0001)", "series": ["Adatoms at an A step (with a square microfacet) of Co(0001), in which the adatom changes", "Ta adatoms at an A step (with a square microfacet) of metals' close-packed faces, in which the substrate's metal changes"], "substrate": "The cell has Co₁₀₈ and one adatom, in 7.55 × 17.90 Å at 90°, and is 24.5 Å high. It was cut from the hcp crystal (a = 2.516 Å in RPBE, and r²SCAN+rVV10's c/a of 1.626), with close-packed rows along x, and its lowest 54 atoms are held. The slab is the vicinal (1 0 -1 8) face, whose straight steps have no kinks and lie only four or five rows apart. In RPBE the slab's moments of over 0.3 μB are all parallel. The clean slab was relaxed in each semilocal method, also from one random shake, which found nothing lower by over 0.02 eV. No other reconstruction was tried, whatever the real face does.", "method": {"RPBE": "Plane-wave PAW in the DFT code, with a cutoff of 420 eV (the middle of a smooth one), 4 × 2 k-points shifted off Γ, Gaussian smearing of 0.15 eV extrapolated to zero, and a dipole correction. Spin is collinear, with a free moment. Each site and saddle is converged to 0.03 eV/Å on DFT's own forces, and each saddle's DFT curvature along its path is negative or nearly zero, unless a doubt says otherwise. Forces had an SCF tolerance of 1e-6 eV an atom, which is looser than the default. Each energy had the default, and the program's search for lower electronic states. In a magnetic slab that search keeps the order of the slab's moments.", "r²SCAN+rVV10": "Converged in the same way at its own lattice constant (-2.1%), with a cutoff of 510 eV. Its points began at RPBE's, and it had no search of its own for other sites or paths.", "search": "The learned potential PET-OMat-S v1.0.0, corrected to this case's 48 RPBE points, proposed the structures. From 17 unlike places it found 5 sites and traced 4 paths between sites, and 2 exchanges with one surface atom, of which DFT followed the lowest if it came within about 0.6 eV of the hops. Every energy here is DFT's, but which sites a saddle joins, and the stability of each point in other directions, rest on that corrected potential.", "left_out": "The energies have no zero-point or thermal part, and no spin–orbit coupling. The cell is neutral, and the surface has no defects but those named."}, "known_errors": ["Against 5 measured barriers along steps, r²SCAN+rVV10's median error is 35% (0.27 eV), and against 10 measured Ehrlich–Schwoebel barriers it is 0.15 eV (120% of their mean size), with 0.68 eV the worst. PBEsol's are 39% and 136%, and RPBE's 30% and 98%. Always guessing the median measured value would err by 18% and 0.05 eV (44%), so both miss our marks. It was noticed afterwards that one measured descent probably counts from a trap at the step's brink. Counted so, r²SCAN+rVV10's median error falls to 0.10 eV (85%), which still misses. Real steps have kinks, at which descent can be easier. On flat faces, mostly of metals, r²SCAN+rVV10's barriers have a median error of 26% against 87 measurements, which misses our mark of 20%.", "Against 26 measured adsorption energies of metal atoms, nearly all on metals, r²SCAN+rVV10's median error is 26% (0.53 eV; always guessing the measured median gives 15%), and it binds too strongly in 21. That misses our mark of 10%.", "A harder search from other starts, begun on another potential, was made for 7 random cases of this sort (1 slower one had not ended, and may do worse). It changed none of 27 barriers by over 0.03 eV, and 1 more had a value in only one of the searches. Rearranged structures are only met by chance, and it met one over 0.1 eV below the usual search's lowest in none of those cases.", "In 4 random cases at steps, one more layer with a finer k-mesh and more vacuum changed barriers by a mean of 0.02 eV (4% of their mean size) and at most 0.05 eV, and adsorption energies by a mean of 0.01 eV (1% or less of their mean size) and at most 0.01 eV. It changed one case's Ehrlich–Schwoebel barriers by more, from +0.09 to -0.06 eV by a hop, and from -0.07 to -0.16 by exchange. Wider terraces weren't tried. "], "meanings": "An adsorption energy is from the clean slab and the free atom, and is negative where the atom binds. The terrace's hop runs along the step, between the first and second rows behind the edge's own. A barrier for descending counts from the lowest site at the brink, or from the terrace's if the brink has none. An Ehrlich–Schwoebel barrier is the descent's saddle less that of the terrace's hop. In an exchange the adatom takes the place of an atom of the edge, and pushes it out to the step's foot. Exchange on the terrace and along the foot isn't covered, though on some (100) faces it is the terrace's easier move.", "energies_eV": {"barrier for hopping on the terrace": {"RPBE": 0.253, "r²SCAN+rVV10": 0.252}, "barrier for hopping along the step's foot": {"RPBE": 0.425, "r²SCAN+rVV10": 0.267}, "barrier for descending by a hop": {"RPBE": 1.056, "r²SCAN+rVV10": 1.226}, "Ehrlich–Schwoebel barrier, by a hop": {"RPBE": 1.131, "r²SCAN+rVV10": 1.4}, "barrier for descending by exchange": {"RPBE": 0.153, "r²SCAN+rVV10": 0.188}, "Ehrlich–Schwoebel barrier, by exchange": {"RPBE": 0.228, "r²SCAN+rVV10": 0.361}, "energy at the step's foot, from the terrace": {"RPBE": -0.833, "r²SCAN+rVV10": -0.771}, "adsorption energy at the step's foot": {"RPBE": -6.847, "r²SCAN+rVV10": -7.3}}, "rates_per_second": {"about": "At 25, 100, 250 and 400 °C, for crossing one copy of that saddle from the site that its barrier counts from, by transition-state theory with no tunnelling or recrossing. Every method takes RPBE's prefactors, which treat the adatom alone, on a held slab, as a quantum harmonic oscillator. The prefactors haven't been checked against measurements, and an error of 0.1 eV in a barrier changes a rate 49-fold at 25 °C and 5.6-fold at 400 °C.", "hopping on the terrace": {"prefactor": "2.0e12, 2.0e12, 2.0e12, 2.0e12 (from vibrations of 2.2, 2.2 and 5.1 THz at the site, and 2.5 and 4.9 THz across the saddle)", "RPBE": "1.1e8, 7.8e8, 7.5e9, 2.6e10", "r²SCAN+rVV10": "1.1e8, 8.1e8, 7.6e9, 2.6e10"}, "hopping along the step's foot": {"prefactor": "2.2e12, 2.2e12, 2.2e12, 2.2e12 (from vibrations of 2.0, 2.4 and 4.3 THz at the site, and 2.1 and 4.5 THz across the saddle)", "RPBE": "1.4e5, 4.0e6, 1.8e8, 1.4e9", "r²SCAN+rVV10": "6.8e7, 5.5e8, 5.9e9, 2.2e10"}, "descending by a hop": {"prefactor": "1.8e12, 1.8e12, 1.8e12, 1.8e12 (from vibrations of 1.9, 2.3 and 4.9 THz at the site, and 2.8 and 4.2 THz across the saddle)", "RPBE": "2.5e-6, 9.8e-3, 1.2e2, 2.2e4", "r²SCAN+rVV10": "3.4e-9, 4.9e-5, 2.8e0, 1.2e3"}, "descending by exchange": {"prefactor": "2.0e12, 2.0e12, 2.0e12, 2.0e12 (assumed to be that for hopping on the terrace, so these rates may be tenfold off or more)", "RPBE": "5.3e9, 1.8e10, 6.9e10, 1.5e11", "r²SCAN+rVV10": "1.4e9, 5.9e9, 3.2e10, 8.0e10"}}, "sites_and_saddles_in_RPBE": {"terrace site": {"nearest_neighbours_A": "3 Co at 2.27", "distance_beyond_the_edge's_row_A": -2.87, "height_over_the_edge's_row_A": 1.77, "most_displaced_atom_of_the_slab": "Co, by 0.09 Å", "adatom's_Bader_charge_e": 0.68, "adatom's_Hirshfeld_moment_muB_along_the_top_layer's": -0.75, "change_in_the_work_function_eV": -0.52, "atoms_around_the_adatom_A": "Ta 0.00 0.00 0.00; Co 0.00 -1.09 -1.99; Co 1.31 1.14 -1.47; Co -1.31 1.14 -1.47; Co 0.00 3.14 -1.05; Co 2.50 -1.00 -1.94; Co -2.50 -1.00 -1.94; Co 0.00 0.86 -3.61; Co 1.26 -3.14 -2.47; Co -1.26 -3.14 -2.47"}, "saddle on the terrace": {"energy_over_the_terrace_site_eV": 0.253, "nearest_neighbours_A": "1 Co at 2.23, 1 Co at 2.24, 1 Co at 2.43", "distance_beyond_the_edge's_row_A": -3.36, "height_over_the_edge's_row_A": 1.78, "most_displaced_atom_of_the_slab": "Co, by 0.13 Å", "adatom's_Bader_charge_e": 0.66, "adatom's_Hirshfeld_moment_muB_along_the_top_layer's": -0.83, "change_in_the_work_function_eV": -0.5, "adatom's_rough_share_of_the_motion_along_the_path": 0.85, "atoms_around_the_adatom_A": "Ta 0.00 0.00 0.00; Co -0.37 1.70 -1.40; Co 1.00 -0.61 -1.91; Co -1.56 -0.54 -1.79; Co 2.15 1.54 -1.34; Co -2.85 1.56 -1.39; Co -0.31 -2.66 -2.34; Co 0.95 1.34 -3.50; Co 0.94 3.69 -0.97; Co 3.48 -0.54 -1.88; Co -0.31 -0.79 -3.97; Co -1.58 1.33 -3.51; Co -1.60 3.72 -0.98"}, "site at the brink": {"energy_over_the_terrace_site_eV": 0.328, "nearest_neighbours_A": "1 Co at 2.23, 2 Co at 2.31", "distance_beyond_the_edge's_row_A": -0.8, "height_over_the_edge's_row_A": 1.73, "most_displaced_atom_of_the_slab": "Co, by 0.10 Å", "adatom's_Bader_charge_e": 0.63, "adatom's_Hirshfeld_moment_muB_along_the_top_layer's": -0.87, "change_in_the_work_function_eV": -0.47, "atoms_around_the_adatom_A": "Ta 0.00 0.00 0.00; Co 0.00 -1.02 -1.98; Co 1.32 1.22 -1.45; Co -1.32 1.22 -1.45; Co 2.49 -0.90 -1.90; Co -2.49 -0.90 -1.90; Co 0.00 0.96 -3.55; Co 1.27 -3.05 -2.43; Co -1.27 -3.05 -2.43"}, "saddle of the descent by a hop": {"energy_over_the_terrace_site_eV": 1.384, "nearest_neighbours_A": "2 Co at 2.17", "distance_beyond_the_edge's_row_A": 0.75, "height_over_the_edge's_row_A": 1.5, "most_displaced_atom_of_the_slab": "Co, by 0.12 Å", "adatom's_Bader_charge_e": 0.59, "adatom's_Hirshfeld_moment_muB_along_the_top_layer's": -0.96, "change_in_the_work_function_eV": -0.46, "adatom's_rough_share_of_the_motion_along_the_path": 0.85, "atoms_around_the_adatom_A": "Ta 0.00 0.00 0.00; Co 1.35 -0.46 -1.63; Co -1.35 -0.46 -1.63; Co 0.00 -2.48 -1.97; Co -1.27 1.53 -3.09; Co 1.27 1.53 -3.09; Co 0.00 -0.60 -3.70; Co -2.53 -2.51 -2.07; Co 2.53 -2.51 -2.07; Co -3.77 -0.33 -1.65"}, "saddle of the descent by exchange": {"energy_over_the_terrace_site_eV": 0.481, "nearest_neighbours_A": "1 Co at 2.24, 1 Co at 2.28, 1 Co at 2.42, 1 Co at 2.66", "distance_beyond_the_edge's_row_A": -0.82, "height_over_the_edge's_row_A": 1.4, "most_displaced_atom_of_the_slab": "Co, by 0.83 Å", "adatom's_Bader_charge_e": 0.68, "adatom's_Hirshfeld_moment_muB_along_the_top_layer's": -0.81, "change_in_the_work_function_eV": -0.38, "adatom's_rough_share_of_the_motion_along_the_path": 0.44, "atoms_around_the_adatom_A": "Ta 0.00 0.00 0.00; Co -0.55 1.88 -1.09; Co 1.07 -1.15 -1.65; Co -1.50 -1.05 -1.59; Co 2.19 1.05 -1.09; Co -2.78 1.00 -1.11; Co 0.96 0.90 -3.11; Co -1.48 0.90 -3.18; Co -0.24 -3.14 -2.09; Co -0.24 -1.23 -3.71; Co 3.52 -1.01 -1.62"}, "site at the step's foot": {"energy_over_the_terrace_site_eV": -0.833, "nearest_neighbours_A": "2 Co at 2.36, 1 Co at 2.44, 2 Co at 2.53", "distance_beyond_the_edge's_row_A": 2.18, "height_over_the_edge's_row_A": -0.08, "most_displaced_atom_of_the_slab": "Co, by 0.07 Å", "adatom's_Bader_charge_e": 0.78, "adatom's_Hirshfeld_moment_muB_along_the_top_layer's": -0.85, "change_in_the_work_function_eV": -0.22, "atoms_around_the_adatom_A": "Ta 0.00 0.00 0.00; Co -1.30 -0.25 -1.95; Co 1.32 -0.25 -1.95; Co 0.01 1.94 -1.49; Co -1.25 -2.16 -0.40; Co 1.27 -2.16 -0.40; Co 0.01 -2.36 -2.45; Co -2.49 1.87 -1.49; Co 2.51 1.87 -1.49; Co 0.01 0.91 -3.75"}, "saddle along the step's foot": {"energy_over_the_terrace_site_eV": -0.408, "nearest_neighbours_A": "1 Co at 2.24, 1 Co at 2.42, 2 Co at 2.51", "distance_beyond_the_edge's_row_A": 2.46, "height_over_the_edge's_row_A": -0.11, "most_displaced_atom_of_the_slab": "Co, by 0.23 Å", "adatom's_Bader_charge_e": 0.76, "adatom's_Hirshfeld_moment_muB_along_the_top_layer's": -0.89, "change_in_the_work_function_eV": -0.22, "adatom's_rough_share_of_the_motion_along_the_path": 0.87, "atoms_around_the_adatom_A": "Ta 0.00 0.00 0.00; Co 0.00 -0.53 -2.17; Co 0.00 -2.38 -0.45; Co -1.26 1.60 -1.46; Co 1.26 1.60 -1.46; Co -2.50 -0.49 -1.88; Co 2.50 -0.49 -1.88; Co -2.48 -2.38 -0.41; Co 2.49 -2.38 -0.41; Co 0.00 3.69 -1.05; Co -1.27 -2.64 -2.51; Co 1.27 -2.64 -2.51; Co -1.28 0.66 -3.81; Co 1.28 0.66 -3.81"}}, "clean_surface": {"work_function_eV": {"RPBE": 4.43, "r²SCAN+rVV10": 4.72}, "largest_Hirshfeld_moment_of_an_atom_muB": {"RPBE": 1.9, "r²SCAN+rVV10": 2.0}}, "free_atom": {"moment_muB": {"RPBE": 3.0, "r²SCAN+rVV10": 3.0}}, "run_times": ["r²SCAN+rVV10 relaxation of a bulk metal in the DFT code (2 atoms): 14 s on 8 vCPUs (AMD EPYC).", "r²SCAN+rVV10 relaxation of a clean slab (108 atoms): 966 s on 16 vCPUs (AMD EPYC).", "RPBE relaxation of a bulk metal in the DFT code (2 atoms): 13 s on 8 vCPUs (AMD EPYC).", "RPBE relaxation of a clean slab, 2 runs (108 atoms): 85 to 356 s each on 16 vCPUs (AMD EPYC).", "search for sites and paths on the learned potential PET-OMat-S v1.0.0 (109 atoms): 236 s on 8 vCPUs (AMD EPYC).", "RPBE single points that steer the search in the DFT code, 7 runs (109 atoms): 314 to 749 s each on 16 vCPUs (Intel Xeon, Intel Xeon 6975P-C).", "search for sites and paths on the learned potential PET-OMat-S v1.0.0, corrected to the DFT points so far, 5 runs (109 atoms): 168 to 381 s each on 8 vCPUs (AMD EPYC, Intel Xeon).", "RPBE points that settle a minimum, and its search for lower states, in the DFT code, 5 runs (109 atoms): 696 to 1,492 s each on 16 vCPUs (AMD EPYC, AMD EPYC 9755, Intel Xeon, Intel Xeon 6975P-C).", "RPBE points that settle a saddle, and its search for lower states, in the DFT code, 5 runs (109 atoms): 677 to 2,215 s each on 16 vCPUs (AMD EPYC, Intel Xeon, Intel Xeon 6975P-C).", "RPBE single point of a clean slab, with the search for lower states, in the DFT code (108 atoms): 339 s on 16 vCPUs (AMD EPYC).", "RPBE states of a free atom in the DFT code (1 atoms): 17 s on 8 vCPUs (AMD EPYC).", "RPBE single points for the adatom's vibrations in the DFT code, 6 runs (109 atoms): 710 to 1,653 s each on 16 vCPUs (AMD EPYC, AMD EPYC 9755, Intel Xeon, Intel Xeon 6975P-C).", "r²SCAN+rVV10 single point of a clean slab, with the search for lower states, in the DFT code (108 atoms): 1,022 s on 16 vCPUs (AMD EPYC).", "r²SCAN+rVV10 states of a free atom in the DFT code (1 atoms): 64 s on 8 vCPUs (AMD EPYC).", "r²SCAN+rVV10 points that settle a minimum, and its search for lower states, in the DFT code, 3 runs (109 atoms): 795 to 1,849 s each on 32 vCPUs (AMD EPYC, AMD EPYC 9755, Intel Xeon).", "r²SCAN+rVV10 points that settle a saddle, and its search for lower states, in the DFT code, 4 runs (109 atoms): 2,207 to 6,442 s each on 32 vCPUs (AMD EPYC, AMD EPYC 9755, Intel Xeon)."]}